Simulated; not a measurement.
{"title": "A matched pair for the selective deposition of HfO₂: HfCp(NMe₂)₃, with Et₂S as the inhibitor, on W(110) and on SiO₂", "precursor": "HfCp(NMe₂)₃ [(cyclopentadienyl)tris(dimethylamido)hafnium]", "inhibitor": "Et₂S [diethyl sulfide]", "co-reactant": "H₂O [water]", "series": ["Selective deposition: HfCp(NMe₂)₃ [(cyclopentadienyl)tris(dimethylamido)hafnium], after each inhibitor, on two surfaces. The first is bare W(110), and the second is amorphous SiO₂ with 4.1 OH per nm²"], "method": "Plane-wave PAW DFT, on periodic slabs. Learned potentials quenched any glass and proposed the poses and paths, and r²SCAN+rVV10 refined the lowest, so it gives the structures, bond lengths and charges. The other functionals' energies are single points on those structures, with hybrids only where the slab has a gap. A lower pose or path may exist, and only a few sorts of first reaction were searched. On a layer those were up to three sorts at what is left of the surface, and one attack on the inhibitor.", "known_errors": "Such calculations failed our test of whether they predict a measured selectivity. A kinetic rule, which we fixed beforehand, turned their energies into a call of growth on one surface, on the other, or with no selectivity. It was right for 22 of 50 published cases (44%), where always saying “no selectivity” is right for 25. Of the 25 selective cases it got 6 and had 3 backwards, and it called 9 of the other 25 selective. Where all the functionals agreed it was right for 19 of 38. On 24 further cases it got 11, as does that same guess. This tests the slabs, the energies and that rule together, and says nothing of any one energy's accuracy. The simpler comparisons of rates that are given here weren't tested themselves, and neither they nor the methods' agreement should be read as a forecast of whether or where a film grows. Each surface is one small, ideal patch, which is taken to stay as it is. A rate is that of the most reactive site that was found, however scarce, so a face with few such sites can seem as reactive as one with many. Steps, grain boundaries, dirt, later reactions, the precursor's decomposition in the gas and the growth of nuclei are left out, so a ratio of first steps' rates isn't a film's selectivity. This method's transition states missed our check against measurements: r²SCAN+rVV10 put 18 of 19, mostly of small molecules on silicon and metals, lower against the gas than experiments do, and was off by 0.38 eV on average (76% of their mean size, or 3.7 decades in a rate at 250 °C), and rev-vdW-DF2 by 0.30 eV (59%). A second check judged r²SCAN+rVV10's mean errors by pass marks that we fixed beforehand. Its measurements are mostly of small molecules, and its desorptions mostly of weakly bound ones, near 200 K. The 55 free-energy barriers to desorption from metals were 22% off, mostly too high, which passes, but is no better than guessing one value for all (rev-vdW-DF2 was 30% off, mostly too low, and misses). Without Au and Ag r²SCAN+rVV10's error is 32%, which would miss. The 31 on bare oxides and graphite were 18% off, which passes (rev-vdW-DF2 was 29% off, and misses). The 20 prefactors of desorption were 1.5 decades off, mostly too high, which only just passes, but is no better than guessing one value for all. The 16 free-energy barriers to a first reaction on metals were 26% off, mostly too low, which misses (rev-vdW-DF2 was 26% off, mostly too low, and misses). The 14 free-energy barriers to a layer's decomposition on metals were 51% off, mostly too high, which misses, and is no better than guessing one value for all (rev-vdW-DF2 was 50% off, and misses). The worst was four times too high, in a perfect layer that left its fragments no free site, and 3 more layers gave no value. The 10 chances that a precursor reacts at a collision were 4.2 decades off, too high in 8, which misses, and is no better than guessing one value for all (rev-vdW-DF2 was 4.0 decades off, too high in 8, and misses). About half of those references are our estimates from the dose that saturates a face, whereas the calculation is for its best site. The 12 chances that H₂ or CH₄ reacts at a collision with a metal were 1.6 decades off, too high in 12, which passes (rev-vdW-DF2 was 1.0 decades off, too high in 10, and passes). The 43 full layers' densities were 27% off, which misses. On metals the outcome was right for 42 of 43 molecules that react on heating, and 18 of 27 that leave whole, which misses. Another 5 of its slowest cases hadn't ended. No rate was checked for a precursor of Mo, Ru or Hf, on a native oxide, or for any precursor on a layer. The SiO₂ slab isn't in its lowest form. The values here count from the slab as it was prepared, unless they say otherwise.", "definitions": "Energies are electronic ones, in eV, with no zero-point term. A binding energy, a top and a reaction energy count from the surface and the molecule apart, and are negative where they lie lower. A reaction's top is its highest saddle, or what stands in for one, and its products may lie higher still. Its barrier is that top above the whole molecule's bound state, as it's given. No barrier was searched between that state and the gas or a path's start, so the desorption barrier is taken as the binding's size. A reaction's values are those of the site where its path was followed, and its product may lie lower at another. A table of the fastest reaction's rates takes each method's own fastest at each temperature. But on a layer each reaction's way in from the gas was followed too, and gives the top where it's the harder step. A layer's loss counts from the intact layer, with any co-reactant apart. It's that of one of the better-held molecules, so a weaker one may go sooner, and the last ones later. A method that has no value for it is given r²SCAN+rVV10's in the fates. Those and the uptakes are a freshly dosed layer's, before any co-reactant. A star marks what is bound to the surface, and ·H a molecule or ligand that has taken up a hydrogen.", "rates": {"about": "Rates are by transition-state theory, from each named method's energies on r²SCAN+rVV10's structures, with a value for each temperature. The spread is the range of the methods' logarithms. rev-vdW-DF2 and optB88-vdW are close kin, so their agreement shows little. Gases are ideal, with their translation, rigid rotation, symmetry number and spin. Calculated vibrations are r²SCAN+rVV10's harmonic ones, of the whole molecule and of the surface's light atoms that it engages. A small imaginary one counts as real, and any under 50 cm⁻¹ is raised to that. Estimated vibrations come from a rule of ours, which turns a gas's rigid motions into soft vibrations and is fitted to calculated ones, so their prefactors are only typical ones. On 919 calculated states, most of them outside that fit, it misses the free energy's thermal part by 12% on average (about 13-fold in a rate at 280 °C), and by far more with bulky ligands, so it's shifted to match a like calculated state where there is one. For a bulky precursor that is bonded or reacting on an insulator's layer, that shift instead comes from fits of ours to how tightly its structure is held, made on about 4,000 calculated states. With each face left out in turn, they miss those states' thermal part by 5% on average (about threefold in a rate at 250 °C). They're less sure in the most crowded states, and at a top that is no saddle. On a conductor's layer the same fits are used, and are less sure, since they were made on insulators. They're corrected there by half of their mean miss on the clean face, for that precursor or else for others. Every site is taken to cover 0.2 nm², to match the calculated one, to ignore its neighbours and to trap each molecule that strikes it while it's empty. Desorption follows from that by detailed balance. “At once” marks a constant over kT/h, about 10¹³ s⁻¹, where this theory fails and no spread is given. A reaction's rate is how fast an unreacted site is converted for good, if that were its only reaction. A product can fall back until its by-product leaves, or until a further step uses it up, which is assumed to take a second. Only the time that a site spends unreacted is counted, so a rate can exceed that step's. A layer's group that leaves as a molecule counts as lost only once it's in the gas. An H atom that splits off an arriving molecule on a metal is assumed not to return. The rate includes the wait for a molecule, so it can't exceed the collisions, and methods that all reach that limit may still differ on the barrier. Tunnelling, other conformers and a weakly bound molecule's free gliding are left out, so the spread isn't the whole error. These are single steps on an ideal face, and not rates of growth.", "celsius": [150, 250, 350], "pressures_Pa": {"inhibitor": 100, "co-reactant": 100}}, "surfaces": {"W(110)": {"is": "bare W(110)", "work_function_eV": {"r²SCAN+rVV10": 4.99}}, "SiO₂": {"is": "amorphous SiO₂ with 4.1 OH per nm²", "note": "This is one patch of 1.5 nm² of one glass, whose sites differ from each other and from other patches'. It has strained small rings, and hollows about 5 Å deep.", "slab's_band_edges_from_the_vacuum_eV": {"r²SCAN+rVV10": {"highest_filled": -8.15, "lowest_empty": -1.93}, "HSE06-D3(BJ)": {"highest_filled": -9.09, "lowest_empty": -1.75}}}}, "precursor_on_the_clean_surfaces": {"W(110)": {"cell": "1.13 nm², 64 atoms before the gas, 3×3 k-points and 510 eV", "doubts": ["Some of these results are doubtful; see the notes after them."], "whole_molecule": {"held_by": "3 bonds between its Hf and the face's W, 7 bonds between its C and the face's W and 2 bonds between its N and the face's W", "shortest_distances_Å": {"its Hf to the face's W": 2.91, "its C to the face's W": 2.22, "its N to the face's W": 2.3}, "its_most_stretched_bond": "Hf–C, by 90%", "bader_charge_of_the_bound_molecule_e": -1.34, "binding_energy_eV": {"r²SCAN+rVV10": -4.46, "rev-vdW-DF2": -3.85, "optB88-vdW": -3.6, "spread": "0.86 eV (19%)"}, "vibrations": "calculated", "desorption": {"log10_prefactor_per_second_at_250_C": 22.3, "log10_rate_constant_per_second": {"r²SCAN+rVV10": [-31.5, -21.2, -14.2], "rev-vdW-DF2": [-24.2, -15.3, -9.3], "optB88-vdW": [-21.2, -12.9, -7.2], "spread": [10.3, 8.3, 7.0]}}}, "fastest_reaction_by_r²SCAN+rVV10_at_250_C": {"equation": "HfCp(NMe₂)₃ → C₁₁H₂₂HfN₃* + H*, by C–H scission", "doubts": ["Its top is the highest structure on the lowest way through all that DFT's search calculated, and may be no true saddle.", "Some of these results are doubtful; see the notes after them."], "sort": "scission of one of its C–H bonds", "lengths_at_its_top_Å": {"C–H, parting": 1.48}, "bader_charge_of_the_gas's_atoms_at_its_end_e": -2.16, "barrier_eV": {"r²SCAN+rVV10": 0.51, "rev-vdW-DF2": 0.52, "optB88-vdW": 0.62, "spread": "0.11 eV (22%)"}, "vibrations": "calculated", "log10_prefactor_per_second_at_250_C": 12.9, "notes_on_the_results": {"doubts": ["An approximate top stands in for its transition state, so its rate is rough.", "On its path the molecule comes near its periodic image, so the values include that contact."]}}, "log10_rate_of_the_fastest_reaction_per_site_per_second": {"r²SCAN+rVV10": [4.1, 4.1, 4.0], "rev-vdW-DF2": [4.1, 4.1, 4.0], "optB88-vdW": [4.1, 4.1, 4.0], "spread": [0.0, 0.0, 0.0]}, "other_reactions": [{"equation": "HfCp(NMe₂)₃ → Hf(C₅H₅)(NMe₂)₂* + NMe₂*", "doubts": ["Some of these results are doubtful; see the notes after them."], "notes_on_the_results": {"doubts": ["On its path the molecule comes near its periodic image, so the values include that contact.", "Its reaction energy is that of a lower form of the product, to which no way was calculated."]}}, {"equation": "HfCp(NMe₂)₃ → Hf(NMe₂)₃* + C₅H₅*", "no_result": "DFT followed it, but its top, its product or its rate was unsound, so its values are left out. As calculated it wasn't clearly faster than those that are given, though it might be."}], "notes_on_the_results": {"doubts": ["The bound molecule comes within 2.2 Å of its periodic image, so its energy includes that contact.", "The bound molecule has a bond far longer than in the gas (Hf–C, by 90%), so it's only loosely called whole. Its binding, and the barriers that count from it, are those of a molecule that has already opened or partly come apart."]}}, "SiO₂": {"cell": "1.45 nm², 101 atoms before the gas, 1×1 k-points and 540 eV", "doubts": ["Some of these results are doubtful; see the notes after them."], "whole_molecule": {"held_by": "1 hydrogen bond between its N and the face's H", "shortest_distances_Å": {"its N to the face's H": 1.6}, "its_most_stretched_bond": "Hf–N, by 5%", "bader_charge_of_the_bound_molecule_e": 0.15, "binding_energy_eV": {"r²SCAN+rVV10": -1.3, "rev-vdW-DF2": -1.15, "optB88-vdW": -1.51, "HSE06-D3(BJ)": -1.37, "ωB97M-V": -1.32, "spread": "0.36 eV (28%)"}, "vibrations": "calculated", "desorption": {"log10_prefactor_per_second_at_250_C": 20.6, "log10_rate_constant_per_second": {"r²SCAN+rVV10": [6.2, 9.0, 10.9], "rev-vdW-DF2": [8.0, 10.4, 12.0], "optB88-vdW": [3.7, 6.9, 9.1], "HSE06-D3(BJ)": [5.4, 8.3, 10.3], "ωB97M-V": [6.0, 8.8, 10.7], "spread": [4.3, 3.5, 2.9]}}}, "fastest_reaction_by_r²SCAN+rVV10_at_250_C": {"equation": "O–H* + HfCp(NMe₂)₃ → O–Hf(C₅H₅)(NMe₂)₂* + HNMe₂", "sort": "exchange of its NMe₂ with the face's O–H", "lengths_at_its_top_Å": {"O–H, parting": 1.85, "H–N, forming": 1.02, "Hf–O, forming": 2.92}, "barrier_eV": "Its top lies below the bound state that is given.", "reaction_energy_with_the_by_product_in_the_gas_eV": {"r²SCAN+rVV10": -1.74, "rev-vdW-DF2": -1.66, "optB88-vdW": -1.95, "HSE06-D3(BJ)": -1.9, "ωB97M-V": -1.85, "spread": "0.29 eV (17%)"}, "desorption_barrier_of_the_by_product_eV": {"r²SCAN+rVV10": 0.58, "rev-vdW-DF2": 0.46, "optB88-vdW": 0.57, "HSE06-D3(BJ)": 0.44, "ωB97M-V": 0.62, "spread": "0.18 eV (31%)"}, "vibrations": "calculated"}, "log10_rate_of_the_fastest_reaction_per_site_per_second": {"r²SCAN+rVV10": [4.1, 4.1, 4.0], "rev-vdW-DF2": [4.1, 4.1, 4.0], "optB88-vdW": [4.1, 4.1, 4.0], "HSE06-D3(BJ)": [4.1, 4.1, 4.0], "ωB97M-V": [4.1, 4.1, 4.0], "spread": [0.0, 0.0, 0.0]}, "other_reactions": [{"equation": "O–H* + HfCp(NMe₂)₃ → O–Hf(NMe₂)₃* + CpH", "doubts": ["Some of these results are doubtful; see the notes after them."], "r²SCAN+rVV10": {"reaction_energy_with_the_by_product_in_the_gas_eV": -0.67}, "notes_on_the_results": {"doubts": ["Another proposed path, which might be lower, came to nothing in DFT."]}}], "notes_on_the_results": {"doubts": ["One of its paths starts from a minimum at about -1.8 eV in r²SCAN+rVV10, which lies below the bound molecule but wasn't counted as whole. A molecule that settles there is held more firmly, and may face higher barriers, than is given."]}}}, "inhibitor_on_the_clean_surfaces": {"W(110)": {"cell": "1.13 nm², 64 atoms before the gas, 3×3 k-points and 510 eV", "whole_molecule": {"held_by": "2 bonds between its S and the face's W", "shortest_distances_Å": {"its S to the face's W": 2.43}, "bader_charge_of_the_bound_molecule_e": -0.19, "binding_energy_eV": {"r²SCAN+rVV10": -2.49, "rev-vdW-DF2": -2.16, "optB88-vdW": -2.11, "spread": "0.38 eV (15%)"}, "vibrations": "calculated", "desorption": {"log10_prefactor_per_second_at_250_C": 17.4, "log10_rate_constant_per_second": {"r²SCAN+rVV10": [-11.3, -5.8, -2.1], "rev-vdW-DF2": [-2.7, 0.5], "optB88-vdW": [-6.8, -2.1, 1.0]}}}, "fastest_reaction_by_r²SCAN+rVV10_at_250_C": {"equation": "Et₂S → C₄H₉S* + H*, by C–H scission", "doubts": ["Some of these results are doubtful; see the notes after them."], "sort": "scission of one of its C–H bonds", "lengths_at_its_top_Å": {"C–H, parting": 1.49}, "bader_charge_of_the_gas's_atoms_at_its_end_e": -1.18, "barrier_eV": {"r²SCAN+rVV10": 0.62, "rev-vdW-DF2": 0.64, "optB88-vdW": 0.74, "spread": "0.12 eV (19%)"}, "top_eV": {"r²SCAN+rVV10": -1.87, "rev-vdW-DF2": -1.52, "optB88-vdW": -1.37, "spread": "0.50 eV (27%)"}, "reaction_energy_eV": {"r²SCAN+rVV10": -3.24, "rev-vdW-DF2": -2.73, "optB88-vdW": -2.55, "spread": "0.69 eV (21%)"}, "vibrations": "calculated", "log10_prefactor_per_second_at_250_C": 12.2, "notes_on_the_results": {"doubts": ["Its reaction energy is that of a lower form of the product, to which no way was calculated."]}}, "log10_rate_of_the_fastest_reaction_per_site_per_second": {"r²SCAN+rVV10": [5.4, 5.4, 5.3], "rev-vdW-DF2": [5.4, 5.4, 5.3], "optB88-vdW": [4.9, 5.3, 5.3], "spread": [0.5, 0.1, 0.0]}, "other_reactions": [{"equation": "Et₂S → C₂H₅S* + C₂H₅*", "r²SCAN+rVV10": {"reaction_energy_eV": -3.75}}]}, "SiO₂": {"cell": "1.45 nm², 101 atoms before the gas, 1×1 k-points and 540 eV", "whole_molecule": {"held_by": "2 hydrogen bonds between its S and the face's H", "shortest_distances_Å": {"its S to the face's H": 2.28}, "bader_charge_of_the_bound_molecule_e": 0.1, "binding_energy_eV": {"r²SCAN+rVV10": -0.97, "rev-vdW-DF2": -0.97, "optB88-vdW": -1.18, "HSE06-D3(BJ)": -1.1, "ωB97M-V": -0.96, "spread": "0.22 eV (23%)"}, "vibrations": "calculated", "desorption": {"log10_prefactor_per_second_at_250_C": 16.0, "log10_rate_constant_per_second": {"r²SCAN+rVV10": [5.8, 7.8, 9.1], "rev-vdW-DF2": [5.9, 7.8, 9.1], "optB88-vdW": [3.4, 5.9, 7.5], "HSE06-D3(BJ)": [4.4, 6.6, 8.1], "ωB97M-V": [6.0, 7.9, 9.2], "spread": [2.6, 2.0, 1.7]}}}, "reactions": "None was found, of the sorts that are searched."}}, "inhibitor_layers": {"W(110)": {"form": "a layer of C₂H₅S and C₂H₅ from Et₂S, held by S–W bonds (Et₂S → C₂H₅S* + C₂H₅*)", "molecules_in_the_cell": 4, "molecules_per_nm2": 2.7, "height_Å": 5.3, "bonds_to_the_face_of_its_largest_fragment": {"S–W": {"for_each_molecule": 3.0, "mean_Å": 2.44}}, "share_of_the_face_hidden_from_above": 0.91, "widest_opening_from_above_Å": 0.9, "widest_opening_with_one_missing_Å": 3.6, "energy_of_adding_the_first_eV": {"r²SCAN+rVV10": -3.65, "rev-vdW-DF2": -3.19, "optB88-vdW": -3.03, "spread": "0.62 eV (17%)"}, "loss_by_heat": {"equation": "C₂H₅S* → C₂H₅* + S*", "doubts": ["Some of these results are doubtful; see the notes after them."], "top_eV": {"r²SCAN+rVV10": 0.3, "rev-vdW-DF2": 0.29, "optB88-vdW": 0.33, "spread": "0.04 eV (13%)"}, "reaction_energy_eV": {"r²SCAN+rVV10": -0.85, "rev-vdW-DF2": -0.72, "optB88-vdW": -0.67, "spread": "0.18 eV (21%)"}, "vibrations": "calculated and estimated", "log10_rate_of_crossing_its_top_per_molecule_per_second": {"r²SCAN+rVV10": [10.4, 10.9, 11.3], "rev-vdW-DF2": [10.4, 11.0, 11.3], "optB88-vdW": [9.9, 10.6, 11.0], "spread": [0.5, 0.4, 0.3]}, "notes_on_the_results": {"doubts": ["By r²SCAN+rVV10 at 250 °C its product mostly falls back, so its rate of crossing is an upper limit on its decomposing by this path.", "In C₂H₅S* → C₂H₅* + S* nothing was followed to the gas. Its products lie where the path ended, which may be far above their lowest places. So the molecule may decompose nearly as fast as it crosses that top.", "The layer is crowded, in that its weakest molecule gains 1.0 eV less than a lone one in r²SCAN+rVV10. Any one molecule's loss can relieve that, so a fast loss may only thin the layer."]}}, "loss_by_H₂O": {"equation": "C₂H₅S* + H₂O → C₂H₆S + OH*", "doubts": ["Some of these results are doubtful; see the notes after them."], "top_eV": {"r²SCAN+rVV10": 0.32, "optB88-vdW": 0.33}, "note": "In r²SCAN+rVV10 its top is crossed far faster than this, and the rate is set by the escape of what leaves.", "reaction_energy_with_the_by_product_adsorbed_eV": {"r²SCAN+rVV10": 0.02, "rev-vdW-DF2": 0.11, "optB88-vdW": 0.05, "spread": "0.09 eV"}, "reaction_energy_with_the_by_product_in_the_gas_eV": {"r²SCAN+rVV10": 1.75, "rev-vdW-DF2": 1.64, "optB88-vdW": 1.58, "spread": "0.17 eV (10%)"}, "the_same_with_the_product_settled_to_a_lower_form_which_the_rates_do_not_use_eV": {"r²SCAN+rVV10": 1.4, "rev-vdW-DF2": 1.27, "optB88-vdW": 1.23, "spread": "0.17 eV (12%)"}, "vibrations": "calculated", "notes_on_the_results": {"doubts": ["The layer is crowded, in that its weakest molecule gains 1.0 eV less than a lone one in r²SCAN+rVV10. Any one molecule's loss can relieve that, so a fast loss may only thin the layer."]}}}, "SiO₂": {"no_layer": "No layer was built, since by r²SCAN+rVV10 the whole molecule leaves within a second even at 100 °C, and no reaction that was found would leave a lasting product within an hour at 1 kPa and up to 400 °C."}}, "precursor_on_a_full_layer": {"W(110)": {"note": "These take the layer as given, though r²SCAN+rVV10 doesn't show it to stay at 150 or 250 or 350 °C.", "cell": "1.48 nm², with 144 atoms in the slab and its layer, 2×2 k-points and a cutoff of 510 eV", "not_searched": ["The clean face's reaction HfCp(NMe₂)₃ → Hf(NMe₂)₃* + C₅H₅* wasn't searched here."], "whole_molecule": {"held_by": "no bond or hydrogen bond, going by distances", "shortest_distances_Å": {"its H to an inhibitor's H": 2.13}, "height_of_its_Hf_above_the_undisturbed_layer's_highest_heavy_atom_Å": 2.8, "bader_charge_of_the_bound_molecule_e": 0.0, "binding_energy_eV": {"r²SCAN+rVV10": -0.78, "rev-vdW-DF2": -0.64, "optB88-vdW": -0.94, "spread": "0.30 eV (38%)"}, "vibrations": "estimated", "desorption": {"log10_prefactor_per_second_at_250_C": 19.1, "log10_rate_constant_per_second": {"r²SCAN+rVV10": [11.1, 12.7, "at once"], "rev-vdW-DF2": [12.9, "at once", "at once"], "optB88-vdW": [9.3, 11.2, 12.4], "spread": [3.6, null, null]}}}, "fastest_reaction_by_r²SCAN+rVV10_at_250_C": {"equation": "HfCp(NMe₂)₃ → C₁₁H₂₂HfN₃* + H*, by C–H scission", "doubts": ["Some of these results are doubtful; see the notes after them."], "sort": "scission of one of its C–H bonds", "lengths_at_its_top_Å": {"C–H, parting": 1.72}, "barrier_eV": {"r²SCAN+rVV10": 1.57, "rev-vdW-DF2": 1.6, "optB88-vdW": 1.65, "spread": "0.08 eV (5%)"}, "top_eV": {"r²SCAN+rVV10": 0.79, "rev-vdW-DF2": 0.96, "optB88-vdW": 0.71, "spread": "0.25 eV (32%)"}, "reaction_energy_eV": {"r²SCAN+rVV10": 0.45, "rev-vdW-DF2": 0.69, "optB88-vdW": 0.43, "spread": "0.26 eV (58%)"}, "vibrations": "estimated", "log10_prefactor_per_second_at_250_C": 11.0, "notes_on_the_results": {"doubts": ["By r²SCAN+rVV10 at 250 °C its H could return within a second, so its rate holds only if that H is carried off.", "The search moved inhibitors by up to 2.0 Å across the face, and the energies include that. No barrier to those moves was calculated, so the layer may block more than this shows."]}}, "log10_rate_of_the_fastest_reaction_per_site_per_second": {"r²SCAN+rVV10": [-12.1, -10.6, -9.6], "rev-vdW-DF2": [-14.1, -12.3, -11.0], "optB88-vdW": [-11.2, -9.9, -9.0], "spread": [2.9, 2.4, 2.0]}}}, "comparison": {"about": "These are calculated steps on ideal slabs, and no forecast of whether or where a film grows, even where the methods agree. A rule that we built on such steps called 22 of 50 published cases of selective deposition rightly (44%), where always saying “no selectivity” gets 25. What follows comes from the same states as the rates above. The precursor's uptake is how often an empty site gains it for at least a second. Where the bound molecule stays that long, every collision is assumed to count, less any that a calculated saddle before that state turns back. Otherwise it's the collisions times the chance of its likeliest reaction that leaves its central atom there. It has a range where a product can fall back or carry that atom off, or where the whole molecule, if it ignored its neighbours, would fill most sites but leaves within a second, as the further step that uses that state up takes a second or no time. Where r²SCAN+rVV10 has a by-product leave within that second, its calculated exit is the further step, and gives no range. By our own criterion the inhibitor stays where a lone molecule takes the layer's form within 100 s at 100 Pa, and then can't return to the gas within a second. A form that loses an H to a metal, or an acidic one to a bare metallic nitride's N or a metal's adsorbed O (whose hop to the metal is assumed), stays instead unless it's over 0.2 eV uphill in free energy, with that H adsorbed or gone as H₂ at 0.1 Pa, and always where we lack the H's energy. The layer is then taken to be complete, unless heat removes one of its molecules, or takes one over the top of a scission on a metal (other than a β hydrogen's), within a second, which may only thin it, and the precursor then has no rate. Nor has it where a form that wouldn't last crosses such a top, or loses one of two fragments other than H, sooner than it returns to the gas. Otherwise, where no form stays the surface is taken to be clean, though a few molecules may still break there, and where only another form does, whose layer wasn't calculated, the precursor has no rate. A layer is full by our own cut-off on what a further molecule gains, and a missing molecule's site is as it was before the inhibitor came. Further bonds, cross-links and reactions of a molecule's leftover ligands are left out, and only a few sorts of loss were searched. A form that has given off a by-product is assumed not to return, though on a hydroxylated oxide it might, by taking a neighbouring OH's proton.", "the_inhibitor's_fate": {"W(110)": {"r²SCAN+rVV10": ["thins or decomposes", "thins or decomposes", "thins or decomposes"], "rev-vdW-DF2": ["thins or decomposes", "thins or decomposes", "thins or decomposes"], "optB88-vdW": ["thins or decomposes", "thins or decomposes", "thins or decomposes"]}, "SiO₂": {"r²SCAN+rVV10": ["doesn't stay", "doesn't stay", "doesn't stay"], "rev-vdW-DF2": ["doesn't stay", "doesn't stay", "doesn't stay"], "optB88-vdW": ["doesn't stay", "doesn't stay", "doesn't stay"], "HSE06-D3(BJ)": ["doesn't stay", "doesn't stay", "doesn't stay"], "ωB97M-V": ["doesn't stay", "doesn't stay", "doesn't stay"]}}, "log10_of_the_precursor's_uptake_on_W(110)_over_that_on_SiO₂": {"without the inhibitor": {"r²SCAN+rVV10": [0.0, 0.0, 0.0], "rev-vdW-DF2": [0.0, 0.0, 0.0], "optB88-vdW": [0.0, 0.0, 0.0], "spread": [0.0, 0.0, 0.0]}}, "at_250_C": {"the inhibitor": "By r²SCAN+rVV10, on W(110) the inhibitor thins or decomposes, and on SiO₂ it doesn't stay. On W(110) heat breaks up a better-held molecule of the layer in very roughly 10^-11 s (C₂H₅S* → C₂H₅* + S*, -0.9 eV), though its fragments may rejoin. What that leaves can differ from the calculated gap.", "without the inhibitor": "By r²SCAN+rVV10, on W(110) the precursor binds by 4.5 eV and stays, and is assumed to be taken up at every collision, which is an upper limit, as any barrier on its way in is left out. On W(110) its bound state already has a bond far longer than in the gas, and so is partly reacted. On SiO₂ the precursor is taken up by reacting (O–H* + HfCp(NMe₂)₃ → O–Hf(C₅H₅)(NMe₂)₂* + HNMe₂), at about 10^4 s⁻¹. Its calculated uptake is within tenfold on the two by all 3 methods. It's over 1 s⁻¹ on both by all 3 methods."}}, "run_times": {"about": "Measured hours of all the calculations that this pair draws on, most of which other records share. A card is a GPU.", "programs": ["dft", "dft", "PET-MAD-S 1.6.0", "dft-python", "simple-dftd3 1.7"], "r²SCAN+rVV10": {"core_hours": 1724.85, "card_hours": 0.39}, "rev-vdW-DF2": {"core_hours": 172.17}, "optB88-vdW": {"core_hours": 201.88}, "HSE06-D3(BJ)": {"core_hours": 2.58, "card_hours": 0.09}, "ωB97M-V": {"core_hours": 16.68, "card_hours": 0.18}, "searches, and other runs": {"core_hours": 525.45, "card_hours": 0.17}}}